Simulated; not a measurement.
{"material": "RuAl(110) on NbC(001) (rock salt structure)", "family": "metal films on conducting carbides and nitrides", "design": {"metal": "RuAl(110)", "substrate": "NbC(001)"}, "interface": "RuAl(110) on NbC(001) (rock salt structure)", "metal_structure": "caesium chloride", "model": "A clean film on a clean face, at 0 K. It is strained to a common cell with at least six of its atoms to a layer, and never to a smaller one or a multiple of that, even where the two lattices match, so it usually meets the face at many different sites. The work of adhesion is the work to part them, or twice the metal's surface energy if that is less. The contact angle follows from it by the Young–Dupré equation.", "method": "r²SCAN+rVV10 with PAW at 450 eV, in the DFT code. The learned potential PET-MAD searched for the face's reconstruction and the film's placing, and DFT relaxed the lowest that it found, with the ceramic's lower half held and the film's outer layers rigid. There is no dipole correction. Each material's crystal and surface energy, and an insulator's band edges, were calculated once beforehand, and aren't among this design's timed runs.", "check_against_measurements": {"summary": "The work of adhesion was compared with published wetting, mostly read at second hand (Samsonov 1980, Xiao 1996, Nicholas 1998, Frage 2002, and others). Nearly all is of liquid drops, whose works were divided by 0.78, the median ratio of the liquids' measured tensions to the calculated surface energies. Only six pairs on these crystals were scored, too few for a verdict. Changes between Ag, Cu, Co and Ni on TiN were 0.89 J/m² off, against 1.68 for predicting none. The one change of substrate was 2.7 J/m² off, against a single doubtful angle for Co on ZrN, so the least change is supported only for a change of metal. On TiN and TiC, Ag, Cu, Co and Sn came out 0.5 to 1.2 J/m² too high. Pairs that reacted in the laboratory or were disputed were left out, though some are allowed here, such as Co on TiC. The angle was not scored, and the height is unchecked. Those six are all on the rock salt structure. Two that were found later, Cu on Mo₂C and Ag on Ti₂SnC, were missed by 0.1 and 0.2 J/m². The second was calculated to wet fully, so its value is just twice silver's surface energy. The other structures are unchecked, as are films of Sb, Bi and compounds.", "properties": {"work of adhesion": {"bar": "missed, with an error in a change of 1.30 J/m² where at most 0.45 was allowed, on 4 independent changes where 8 were needed", "least_change_taken_as_resolved": "1.5 J/m²"}}}, "warnings": ["The film is perfectly ordered, and none of its elements is let gather at a face. Its contact angle is only formal."], "caution": "Some of these results are doubtful; see the notes after them.", "work_of_adhesion_J_per_m2": 2.99, "work_to_part_J_per_m2": 2.99, "work_to_part_before_sides_relax_J_per_m2": 4.3, "work_to_part_by_PET_MAD_J_per_m2": 2.47, "given_back_as_sides_relax_J_per_m2": {"film": 0.5, "ceramic": 0.81}, "contact_angle_degrees": 84, "metal_surface_energy_J_per_m2": 2.7, "ceramic_surface_energy_mean_of_both_faces_J_per_m2": 1.97, "first_layer_above_highest_ceramic_atom_angstrom": 1.62, "first_layer_to_nearest_ceramic_atom": {"Al–Nb": {"least_angstrom": 2.78, "mean_angstrom": 2.86, "film_atoms": 5, "film_atoms_near_the_least": 4, "near_means_within_angstrom": 0.35}, "Al–C": {"least_angstrom": 2.27, "mean_angstrom": 2.54, "film_atoms": 5, "film_atoms_near_the_least": 3, "near_means_within_angstrom": 0.35}, "Ru–Nb": {"least_angstrom": 2.59, "mean_angstrom": 2.7, "film_atoms": 5, "film_atoms_near_the_least": 5, "near_means_within_angstrom": 0.35}, "Ru–C": {"least_angstrom": 2.11, "mean_angstrom": 2.16, "film_atoms": 5, "film_atoms_near_the_least": 5, "near_means_within_angstrom": 0.35}}, "in_the_top_angstrom_of_a_cell_of_the_bare_face": "1 C and 1 Nb", "area_angstrom2": 60.1, "film_principal_strains": [0.0084, -0.0493], "angle_as_laid_between_film_shortest_in_plane_bond_and_face_shortest_repeat_degrees": 7.1, "k_mesh": [4, 3, 1], "crystals": ["RuAl is indexed in Pm-3m, with a = 2.977 Å, as DFT relaxed it. It started from the Crystallography Open Database's entry 1527371, which PET-MAD relaxed first."], "structure_relaxed_by_PET_MAD": {"cell_angstrom": [[3.165, 6.329, 0.0], [-6.329, 6.329, 0.0], [0.0, 0.0, 26.502]], "elements": ["Nb", "Nb", "Nb", "Nb", "Nb", "Nb", "C", "C", "C", "C", "C", "C", "Nb", "Nb", "Nb", "Nb", "Nb", "Nb", "C", "C", "C", "C", "C", "C", "Nb", "Nb", "Nb", "Nb", "Nb", "Nb", "C", "C", "C", "C", "C", "C", "Nb", "Nb", "Nb", "Nb", "Nb", "Nb", "C", "C", "C", "C", "C", "C", "Al", "Al", "Al", "Al", "Al", "Ru", "Ru", "Ru", "Ru", "Ru", "Al", "Al", "Al", "Al", "Al", "Ru", "Ru", "Ru", "Ru", "Ru", "Al", "Al", "Al", "Al", "Al", "Ru", "Ru", "Ru", "Ru", "Ru", "Al", "Al", "Al", "Al", "Al", "Ru", "Ru", "Ru", "Ru", "Ru"], "positions_angstrom": [[-1.583, 4.746, 5.676], [-1.583, 7.911, 5.676], [-1.583, 11.076, 5.676], [-4.747, 7.911, 5.676], [1.582, 4.746, 5.676], [1.582, 7.911, 5.676], [-3.165, 6.328, 5.5], [-3.165, 9.492, 5.5], [3.164, 6.328, 5.5], [-0.001, 3.163, 5.5], [-0.001, 6.328, 5.5], [-0.001, 9.492, 5.5], [-3.164, 3.164, 7.774], [-3.164, 6.329, 7.774], [-3.164, 9.494, 7.774], [0.0, 0.0, 7.774], [0.0, 3.164, 7.774], [0.0, 6.329, 7.774], [-1.582, 4.747, 7.774], [-1.582, 7.911, 7.774], [-4.747, 4.747, 7.774], [-4.747, 7.911, 7.774], [1.582, 4.747, 7.774], [-1.582, 1.582, 7.774], [-1.565, 4.733, 9.936], [-1.533, 7.907, 9.988], [-4.743, 4.745, 9.936], [-4.793, 7.916, 9.987], [1.56, 4.76, 9.938], [-1.581, 1.581, 9.995], [-3.153, 6.332, 10.004], [-3.175, 9.487, 10.005], [-0.011, -0.023, 10.015], [-0.004, 3.176, 10.069], [0.003, 6.311, 10.07], [-3.153, 3.18, 10.013], [-3.237, 3.178, 12.193], [-3.132, 6.319, 12.133], [-3.187, 9.504, 12.131], [-6.249, 6.319, 12.196], [-0.014, 3.076, 12.236], [0.013, 6.419, 12.235], [-1.594, 4.798, 12.915], [-1.6, 7.956, 12.242], [-1.577, 11.076, 12.206], [-4.723, 7.867, 12.246], [1.607, 4.694, 12.919], [1.585, 7.91, 12.412], [-1.571, 11.069, 14.46], [-3.492, 14.809, 14.816], [-5.363, 18.69, 14.731], [-0.951, 16.109, 14.731], [-5.984, 13.658, 14.816], [-1.79, 8.431, 14.302], [-3.904, 12.274, 14.582], [-5.568, 16.19, 14.576], [-1.358, 13.708, 14.308], [-3.156, 17.401, 14.452], [-6.962, 15.498, 16.712], [-2.511, 12.969, 16.713], [-4.408, 16.777, 16.789], [0.009, 14.234, 16.682], [-5.069, 11.69, 16.789], [-2.81, 10.437, 16.708], [-4.737, 14.233, 16.814], [-0.336, 11.701, 16.706], [-2.189, 15.502, 16.785], [-4.123, 19.295, 16.784], [-1.572, 11.065, 18.897], [-3.471, 14.863, 18.897], [-5.37, 18.66, 18.897], [-0.939, 16.129, 18.897], [-6.002, 13.597, 18.897], [-1.889, 8.534, 18.897], [-3.787, 12.331, 18.897], [-5.686, 16.129, 18.897], [-1.256, 13.597, 18.897], [-3.154, 17.394, 18.897], [-6.952, 15.496, 21.002], [-2.522, 12.964, 21.002], [-4.42, 16.762, 21.002], [0.01, 14.23, 21.002], [-5.053, 11.698, 21.002], [-2.838, 10.432, 21.002], [-4.737, 14.23, 21.002], [-0.306, 11.698, 21.002], [-2.205, 15.496, 21.002], [-4.104, 19.293, 21.002]]}, "structure_relaxed_by_DFT": {"cell_angstrom": [[3.165, 6.329, 0.0], [-6.329, 6.329, 0.0], [0.0, 0.0, 26.502]], "elements": ["Nb", "Nb", "Nb", "Nb", "Nb", "Nb", "C", "C", "C", "C", "C", "C", "Nb", "Nb", "Nb", "Nb", "Nb", "Nb", "C", "C", "C", "C", "C", "C", "Nb", "Nb", "Nb", "Nb", "Nb", "Nb", "C", "C", "C", "C", "C", "C", "Nb", "Nb", "Nb", "Nb", "Nb", "Nb", "C", "C", "C", "C", "C", "C", "Al", "Al", "Al", "Al", "Al", "Ru", "Ru", "Ru", "Ru", "Ru", "Al", "Al", "Al", "Al", "Al", "Ru", "Ru", "Ru", "Ru", "Ru", "Al", "Al", "Al", "Al", "Al", "Ru", "Ru", "Ru", "Ru", "Ru", "Al", "Al", "Al", "Al", "Al", "Ru", "Ru", "Ru", "Ru", "Ru"], "positions_angstrom": [[-1.583, 4.746, 5.676], [-1.583, 7.911, 5.676], [-1.583, 11.076, 5.676], [-4.747, 7.911, 5.676], [1.582, 4.746, 5.676], [1.582, 7.911, 5.676], [-3.165, 6.328, 5.5], [-3.165, 9.492, 5.5], [3.164, 6.328, 5.5], [-0.001, 3.163, 5.5], [-0.001, 6.328, 5.5], [-0.001, 9.492, 5.5], [-3.164, 3.164, 7.774], [-3.164, 6.329, 7.774], [-3.164, 9.494, 7.774], [0.0, 0.0, 7.774], [0.0, 3.164, 7.774], [0.0, 6.329, 7.774], [-1.582, 4.747, 7.774], [-1.582, 7.911, 7.774], [-4.747, 4.747, 7.774], [-4.747, 7.911, 7.774], [1.582, 4.747, 7.774], [-1.582, 1.582, 7.774], [-1.542, 4.738, 9.893], [-1.569, 7.887, 9.996], [-4.747, 4.748, 9.937], [-4.758, 7.935, 9.996], [1.544, 4.754, 9.893], [-1.583, 1.582, 10.02], [-3.153, 6.33, 10.019], [-3.174, 9.493, 10.019], [-0.012, -0.009, 10.027], [-0.003, 3.166, 10.086], [0.004, 6.326, 10.085], [-3.154, 3.175, 10.027], [-3.253, 3.187, 12.193], [-3.151, 6.281, 12.148], [-3.176, 9.54, 12.148], [-6.239, 6.306, 12.194], [-0.017, 3.045, 12.256], [0.017, 6.447, 12.255], [-1.629, 4.811, 12.982], [-1.594, 7.956, 12.229], [-1.581, 11.075, 12.141], [-4.734, 7.866, 12.23], [1.631, 4.68, 12.983], [1.582, 7.911, 12.3], [-1.58, 11.073, 14.492], [-3.5, 14.806, 14.867], [-5.382, 18.721, 14.781], [-0.942, 16.083, 14.782], [-5.989, 13.669, 14.867], [-1.778, 8.442, 14.276], [-3.912, 12.243, 14.615], [-5.576, 16.23, 14.614], [-1.382, 13.704, 14.276], [-3.162, 17.402, 14.43], [-6.966, 15.504, 16.752], [-2.522, 12.97, 16.752], [-4.408, 16.78, 16.818], [0.003, 14.237, 16.726], [-5.081, 11.692, 16.818], [-2.813, 10.444, 16.746], [-4.744, 14.236, 16.841], [-0.346, 11.7, 16.746], [-2.188, 15.496, 16.809], [-4.136, 19.306, 16.809], [-1.58, 11.072, 18.916], [-3.478, 14.869, 18.916], [-5.377, 18.667, 18.916], [-0.947, 16.135, 18.916], [-6.01, 13.603, 18.916], [-1.896, 8.54, 18.916], [-3.795, 12.338, 18.916], [-5.693, 16.135, 18.916], [-1.263, 13.603, 18.916], [-3.162, 17.401, 18.916], [-6.959, 15.502, 21.021], [-2.529, 12.97, 21.021], [-4.428, 16.768, 21.021], [0.003, 14.236, 21.021], [-5.06, 11.705, 21.021], [-2.845, 10.439, 21.021], [-4.744, 14.236, 21.021], [-0.314, 11.705, 21.021], [-2.212, 15.502, 21.021], [-4.111, 19.3, 21.021]]}, "notes_on_the_results": {"warnings": ["The ceramic's top, from which the height is taken, is at its highest C, and 0.71 Å above the bare face's. Of the atoms in its outer 1 Å, 2 of 6 C have risen by 0.71 Å, 2 of 6 Nb have risen by 0.15 Å and 1 of 6 C has sunk by 0.13 Å. The rest have kept their heights within 0.1 Å."]}, "run_times": ["search of a film's placings with PET-MAD (88 atoms): 50 s on 16 vCPUs (AMD EPYC).", "r²SCAN+rVV10 relaxation of a slab, 5 runs (40 to 88 atoms): 48 to 366 s each on 16 vCPUs (AMD EPYC, Intel Xeon)."]}